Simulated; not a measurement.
{"material": "amorphous SiO₂/largely crystalline HfO₂ with an oxide layer of 75% Sn and 25% Y", "family": "dipole layers between amorphous silica and largely crystalline hafnia", "design": {"dopant": "Sn", "codopant": "Y", "share": 25}, "added_cations_1e14_per_cm2": {"Sn": 5.44, "Y": 1.81}, "method": "Learned potentials made this structure. NEP89 quenched the two films, and PET-MAD relaxed them, and then, with every mass set to 25 u, melted the middle of the stack at 5000 K, held it at 3200 K for 4.5 ps, cooled it to 1400 K in 9 ps and then to 100 K, and relaxed it. r²SCAN at 500 eV (PAW, Γ point, dipole correction) then relaxed it for up to 12 steps, towards 0.12 eV/Å. Atoms tagged 0 stayed where the potentials put them, and those tagged 2 moved as one body. The undoped stacks' and crystalline oxides' values were calculated beforehand in the DFT code, with the same PAW files. A threshold shift is the vacuum step of a blank, which is the same stack with a layer of HfO₂, less this stack's.", "check_against_measurements": "This method missed its check: for six elements, differences between mean shifts were 0.32 V off, where 0.25 was allowed and predicting no change gives 0.44. That supports a large change's direction, and not its size. The other quantities are unchecked. No measured shift was compared for Sn. Measured with Y alone, in other stacks: −0.14 V for 0.1 nm of its oxide, and −0.22 V for 0.7 nm (Zheng et al., IEEE Transactions on Electron Devices, 2022).", "limits": "There is no silicon channel, gate metal or fixed charge, and the layer was put at the interface by hand. The potentials have no explicit long-range electrostatics. PET-MAD's energies favour large dipoles more than r²SCAN's do, so it probably exaggerates differences between layers. The slab's free faces can set its gap. The melt's height is fixed by an assumed volume for each oxide, which the added thickness mostly repeats.", "note": "This is one small glass. Its step scatters from glass to glass by 0.6 to 1.2 V, depending on the layer, so only the mean of many is a prediction. A state's shares are as the DFT code divides it among the atoms, and another division would give other shares.", "zero_of_the_shifts": "The blank only adds HfO₂ to HfO₂, which should shift nothing, yet its vacuum step lies 0.26 ± 0.05 V from that of the stack with no layer, for an unknown cause. So the zero of these shifts is unsure by about that much, and those from the blank were mostly more negative than the measured ones. This layer's mean shift is negative from the blank and positive from the stack with no layer, so the calculation doesn't show which way it moves a threshold.", "threshold_shift_of_all_cells_V": {"mean": -0.056, "standard_error": 0.067, "cells": 123, "mean_from_the_stack_with_no_layer": 0.187}, "r2SCAN": {"vacuum_step_hafnia_less_silica_eV": -1.79, "slab_gap_eV": 3.441, "highest_filled_state_shares": {"Si": 0.03, "O": 0.96, "Hf": 0.0, "Y": 0.01, "Sn": 0.0}, "lowest_empty_state_shares": {"Si": 0.02, "O": 0.59, "Hf": 0.08, "Y": 0.01, "Sn": 0.29}, "threshold_shift_V": -0.051, "largest_force_left_eV_per_angstrom": 0.107, "dopants": {"Sn": {"effective_coordination_number": 4.96, "oxygen_bond_angstrom": 2.022, "share_of_its_oxygens_on_Si": 0.41, "share_of_its_oxygens_on_Hf": 0.69}, "Y": {"effective_coordination_number": 4.77, "oxygen_bond_angstrom": 2.213, "share_of_its_oxygens_on_Si": 0.44, "share_of_its_oxygens_on_Hf": 0.67}}, "Si_O_Si_bridges": 40, "oxygens_on_one_Si": 16, "O_O_bonds": 0}, "structure_from_the_learned_potentials": {"cell_angstrom": [10.5, 10.5, 29.0], "elements": "Si O O O O Si Si O O O Si O Si O O Si Si O Si Si O O O O O O O Si O O Si O O O O O O O Si O Si Si O O Si O Si O O O O Si O O O O Si O O O Si O O Si O O Si O O Si Si Si O O O O Hf O O Hf Hf O O O O O Hf O O O O O Hf O O O Hf O O O O O O Hf O O Hf Hf Hf O O O O O Hf O O Hf Hf Hf O O Hf O O Hf O O O O Hf Hf O O Hf O Hf O Hf Hf O Hf Hf O O O O O O Y O O O O Y O O Sn Sn O Sn O Sn Sn Sn O O", "tags": "11111010010010001101010101001101001111001001101010010010000111100101101111211121121112111212112221221111212212122111111222222121212211222212222211111111111111111111111", "positions_angstrom": [[0.608, 3.804, 13.954], [8.4, 7.804, 10.394], [3.937, 7.795, 11.602], [0.803, 9.13, 13.36], [0.497, 4.171, 12.375], [1.683, 9.349, 5.734], [9.215, 6.74, 9.475], [3.358, 4.165, 8.33], [4.925, 0.256, 5.492], [1.031, 6.71, 12.351], [9.61, 0.079, 5.918], [5.833, 0.377, 7.958], [3.578, 2.472, 11.041], [0.012, 7.313, 8.61], [5.95, 8.423, 5.162], [5.747, 9.278, 8.228], [8.503, 2.589, 9.776], [4.694, 4.408, 14.513], [7.364, 8.308, 6.006], [7.979, 0.731, 12.329], [2.105, 6.207, 7.577], [3.544, 4.944, 16.643], [8.967, 1.576, 5.74], [1.97, 4.506, 14.536], [4.511, 8.769, 7.283], [5.462, 8.7, 9.697], [7.072, 8.589, 7.59], [4.584, 9.181, 5.689], [7.997, 1.627, 10.984], [1.97, 2.495, 11.063], [1.116, 0.447, 8.039], [4.341, 3.896, 11.141], [8.209, 4.13, 6.43], [3.106, 8.949, 5.011], [0.182, 7.123, 14.979], [6.019, 6.319, 10.717], [7.62, 3.931, 9.908], [8.592, 9.789, 11.99], [8.014, 2.541, 6.662], [8.266, 6.064, 8.331], [0.219, 7.613, 13.458], [0.682, 6.831, 7.206], [0.907, 7.991, 6.127], [0.005, 1.045, 11.927], [8.139, 8.239, 11.955], [1.533, 2.036, 8.024], [0.687, 1.611, 10.615], [8.243, 2.182, 8.234], [1.747, 5.243, 10.189], [2.145, 10.183, 7.046], [6.48, 2.259, 6.254], [5.067, 0.939, 13.36], [10.131, 0.107, 7.476], [10.202, 5.732, 6.55], [5.44, 0.183, 18.562], [7.892, 6.78, 5.837], [8.597, 5.654, 6.781], [3.987, 2.076, 7.064], [8.492, 9.428, 5.599], [9.777, 5.675, 10.565], [3.323, 4.073, 15.301], [3.85, 6.538, 9.312], [10.118, 2.634, 9.925], [5.31, 1.259, 6.696], [0.48, 10.253, 5.04], [3.816, 1.874, 9.551], [3.064, 2.584, 8.262], [1.058, 0.3, 9.664], [6.682, 8.113, 12.62], [2.675, 5.5, 8.897], [4.809, 7.322, 10.324], [0.658, 5.453, 11.386], [3.671, 2.746, 20.129], [0.034, 2.672, 19.917], [1.908, 9.278, 22.175], [3.416, 0.149, 20.17], [8.676, 1.328, 16.272], [1.897, 8.435, 18.356], [8.906, 9.278, 22.174], [3.691, 4.252, 18.62], [7.186, 9.469, 18.492], [3.658, 8.951, 23.988], [2.02, 2.933, 18.201], [8.899, 0.452, 18.217], [1.343, 0.497, 18.215], [1.904, 1.305, 21.974], [1.495, 1.658, 16.562], [7.278, 0.086, 20.289], [3.654, 5.438, 20.35], [5.407, 4.026, 22.174], [7.203, 2.66, 19.777], [8.908, 4.029, 22.177], [5.537, 6.729, 19.881], [7.048, 5.665, 15.461], [3.657, 1.259, 23.928], [0.156, 6.511, 23.939], [3.659, 10.39, 22.457], [7.239, 5.512, 20.38], [7.158, 6.51, 23.933], [1.908, 4.029, 22.172], [4.303, 7.401, 14.804], [0.902, 2.204, 14.348], [3.464, 0.115, 16.839], [5.447, 1.743, 19.858], [0.16, 3.7, 23.987], [0.097, 7.884, 20.05], [5.407, 7.805, 23.564], [0.156, 10.392, 22.458], [6.601, 3.87, 14.642], [7.156, 3.7, 23.989], [0.083, 5.37, 20.348], [0.156, 8.953, 23.987], [8.905, 1.306, 21.977], [5.333, 5.464, 18.389], [1.944, 6.886, 19.888], [1.865, 5.451, 18.495], [7.532, 2.866, 16.087], [8.804, 1.566, 19.958], [8.875, 6.647, 19.787], [8.906, 7.806, 23.565], [8.908, 6.557, 21.98], [3.659, 6.509, 23.936], [5.407, 2.554, 23.563], [5.405, 1.305, 21.978], [0.157, 1.259, 23.93], [1.907, 1.574, 19.876], [7.155, 8.951, 23.988], [0.106, 0.106, 20.347], [5.405, 6.553, 21.98], [7.062, 3.888, 12.777], [8.907, 2.554, 23.563], [1.906, 7.807, 23.568], [4.393, 10.105, 13.926], [5.465, 8.211, 17.892], [0.158, 5.144, 22.465], [5.408, 9.276, 22.172], [3.658, 5.143, 22.463], [7.158, 1.258, 23.935], [0.096, 9.384, 18.689], [7.158, 5.141, 22.462], [1.906, 6.557, 21.983], [1.907, 2.554, 23.56], [7.158, 10.392, 22.461], [3.657, 3.7, 23.988], [10.242, 2.684, 17.067], [9.148, 7.468, 12.962], [9.774, 4.282, 14.698], [8.647, 1.076, 13.855], [7.179, 7.957, 19.864], [9.2, 5.936, 15.86], [4.047, 1.621, 12.326], [8.922, 8.32, 18.072], [10.498, 0.312, 15.796], [3.192, 2.501, 15.75], [5.211, 6.443, 16.379], [9.351, 5.494, 18.052], [3.795, 7.912, 19.931], [3.733, 9.394, 18.504], [0.272, 4.169, 18.592], [5.526, 1.855, 14.649], [5.139, 1.193, 16.57], [6.398, 0.565, 12.567], [6.22, 4.45, 11.123], [0.114, 0.405, 13.744], [4.827, 8.312, 13.24], [6.97, 0.173, 16.533], [5.008, 2.655, 17.947]]}, "structure_after_r2SCAN": {"cell_angstrom": [10.5, 10.5, 29.0], "elements": "Si O O O O Si Si O O O Si O Si O O Si Si O Si Si O O O O O O O Si O O Si O O O O O O O Si O Si Si O O Si O Si O O O O Si O O O O Si O O O Si O O Si O O Si O O Si Si Si O O O O Hf O O Hf Hf O O O O O Hf O O O O O Hf O O O Hf O O O O O O Hf O O Hf Hf Hf O O O O O Hf O O Hf Hf Hf O O Hf O O Hf O O O O Hf Hf O O Hf O Hf O Hf Hf O Hf Hf O O O O O O Y O O O O Y O O Sn Sn O Sn O Sn Sn Sn O O", "tags": "11111010010010001101010101001101001111001001101010010010000111100101101111211121121112111212112221221111212212122111111222222121212211222212222211111111111111111111111", "positions_angstrom": [[0.567, 3.726, 13.912], [8.391, 7.773, 10.407], [3.934, 7.855, 11.589], [0.812, 9.095, 13.188], [0.334, 4.107, 12.343], [1.683, 9.349, 5.734], [9.217, 6.733, 9.467], [3.358, 4.165, 8.33], [4.925, 0.256, 5.492], [1.045, 6.617, 12.337], [9.61, 0.079, 5.918], [5.833, 0.377, 7.958], [3.546, 2.434, 11.043], [0.012, 7.313, 8.61], [5.95, 8.423, 5.162], [5.747, 9.278, 8.228], [8.482, 2.599, 9.761], [4.749, 4.254, 14.604], [7.364, 8.308, 6.006], [7.898, 0.682, 12.239], [2.105, 6.207, 7.577], [3.294, 4.647, 16.528], [8.967, 1.576, 5.74], [2.085, 4.253, 14.221], [4.511, 8.769, 7.283], [5.486, 8.678, 9.694], [7.072, 8.589, 7.59], [4.584, 9.181, 5.689], [7.955, 1.573, 10.904], [1.94, 2.5, 11.052], [1.116, 0.447, 8.039], [4.345, 3.832, 11.199], [8.209, 4.13, 6.43], [3.106, 8.949, 5.011], [0.272, 7.166, 14.956], [5.981, 6.306, 10.804], [7.575, 3.927, 9.898], [8.591, 9.747, 11.997], [8.014, 2.541, 6.662], [8.266, 6.064, 8.331], [0.269, 7.573, 13.415], [0.682, 6.831, 7.206], [0.907, 7.991, 6.127], [-0.079, 1.078, 11.865], [8.149, 8.183, 11.972], [1.533, 2.036, 8.024], [0.658, 1.629, 10.578], [8.243, 2.182, 8.234], [1.738, 5.199, 10.18], [2.145, 10.183, 7.046], [6.48, 2.259, 6.254], [5.042, 0.868, 13.279], [10.131, 0.107, 7.476], [10.202, 5.732, 6.55], [5.225, -0.166, 18.367], [7.892, 6.78, 5.837], [8.597, 5.654, 6.781], [3.987, 2.076, 7.064], [8.492, 9.428, 5.599], [9.763, 5.652, 10.54], [3.292, 3.79, 15.167], [3.852, 6.525, 9.329], [10.097, 2.667, 9.904], [5.31, 1.259, 6.696], [0.48, 10.253, 5.04], [3.799, 1.86, 9.552], [3.064, 2.584, 8.262], [1.048, 0.302, 9.662], [6.714, 8.065, 12.69], [2.675, 5.5, 8.897], [4.804, 7.325, 10.33], [0.627, 5.38, 11.366], [3.467, 2.38, 19.964], [-0.167, 2.307, 19.741], [1.672, 8.895, 21.995], [3.198, -0.22, 19.987], [8.527, 1.069, 16.14], [1.692, 8.092, 18.177], [8.671, 8.895, 21.993], [3.494, 3.913, 18.466], [6.98, 9.145, 18.263], [3.422, 8.568, 23.808], [1.856, 2.579, 18.016], [8.694, 0.097, 18.045], [1.133, 0.15, 18.052], [1.668, 0.922, 21.793], [1.395, 1.325, 16.409], [7.057, -0.292, 20.093], [3.424, 5.086, 20.175], [5.171, 3.643, 21.994], [7.002, 2.284, 19.633], [8.672, 3.646, 21.997], [5.324, 6.408, 19.702], [7.028, 5.552, 15.418], [3.421, 0.876, 23.748], [-0.08, 6.128, 23.758], [3.423, 10.007, 22.277], [6.994, 5.15, 20.209], [6.922, 6.126, 23.753], [1.672, 3.646, 21.992], [4.231, 7.292, 14.728], [0.736, 2.097, 14.317], [3.231, -0.129, 16.693], [5.247, 1.371, 19.682], [-0.076, 3.317, 23.807], [-0.16, 7.508, 19.791], [5.171, 7.422, 23.384], [-0.08, 10.009, 22.278], [6.679, 3.742, 14.637], [6.92, 3.317, 23.809], [-0.161, 4.977, 20.182], [-0.08, 8.57, 23.807], [8.669, 0.923, 21.797], [5.123, 5.146, 18.228], [1.716, 6.538, 19.71], [1.62, 5.092, 18.344], [7.518, 2.682, 16.064], [8.608, 1.196, 19.791], [8.651, 6.226, 19.633], [8.671, 7.423, 23.384], [8.672, 6.174, 21.799], [3.423, 6.126, 23.756], [5.171, 2.171, 23.383], [5.169, 0.922, 21.797], [-0.079, 0.876, 23.75], [1.701, 1.221, 19.709], [6.92, 8.568, 23.808], [-0.138, -0.282, 20.163], [5.169, 6.17, 21.8], [7.093, 3.806, 12.75], [8.671, 2.171, 23.383], [1.67, 7.424, 23.387], [4.438, 10.049, 13.971], [5.233, 7.892, 17.731], [-0.078, 4.761, 22.284], [5.172, 8.893, 21.991], [3.422, 4.76, 22.282], [6.922, 0.875, 23.754], [-0.123, 9.037, 18.463], [6.922, 4.758, 22.282], [1.67, 6.174, 21.802], [1.672, 2.171, 23.379], [6.923, 10.009, 22.28], [3.421, 3.317, 23.807], [10.084, 2.322, 16.96], [9.168, 7.427, 12.982], [9.905, 4.356, 14.819], [8.524, 1.035, 13.77], [7.026, 7.583, 19.578], [9.155, 6.106, 15.836], [3.951, 1.518, 12.307], [8.736, 8.01, 17.648], [10.355, 0.056, 15.62], [3.137, 2.199, 15.559], [5.039, 6.121, 16.212], [9.156, 5.179, 17.892], [3.568, 7.562, 19.753], [3.515, 9.059, 18.315], [0.041, 3.802, 18.384], [5.545, 1.767, 14.547], [4.925, 0.919, 16.352], [6.312, 0.473, 12.397], [6.205, 4.429, 11.146], [-0.007, 0.304, 13.607], [4.839, 8.259, 13.242], [6.762, -0.066, 16.345], [4.835, 2.328, 17.794]]}, "run_times": ["melt and quench of 2 cells with the learned potential PET-MAD, 64 runs (167 atoms): 2,192 to 5,399 s each on 4 vCPUs (AMD EPYC, Intel Xeon).", "r²SCAN relaxation, 127 runs (167 atoms): 117 to 1,279 s each on 16 vCPUs (AMD EPYC, Intel Xeon).", "HSE06 single point, 4 runs (167 atoms): 496 to 995 s each on 16 vCPUs (AMD EPYC, Intel Xeon)."]}